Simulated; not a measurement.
{"formula": "La2CuGaSe5", "space_group": "Cmc2_1", "property": "point defect", "of": {"defect": "Se vacancy", "site": ["Se", "4a", 0, 0.3136, 0.3373]}, "method": {"name": "DD-RSH-CAM supercell at one k-point, with the atoms held where r²SCAN+rVV10 left them after a search in PBEsol, and corrected for its size", "program": "VASP 6.6.1, with our DFT code for the band gap and the permittivities, and pydefect 0.10.1 for the correction", "known_error": "Seven anion vacancies' levels were 0.2 eV from measured ones on average."}, "notes": ["The remaining notes are on the crystal's structure and ground state.", "r²SCAN+rVV10 puts Cu's and Ag's filled d levels too high, so such a compound's gap is typically 0.6 to 1.1 eV too narrow, and can close."], "values": {"host_band_gap_eV": 1.61, "stable_charges": [2, 0], "transition_levels": [{"charges": "+2/0", "above_valence_band_eV": 1.1, "below_conduction_band_eV": 0.5}]}, "structure": {"cell": {"a": 4.085, "b": 17.989, "c": 11.919}, "sites": [["La", "4a", 0, 0.1174, 0], ["La", "4a", 0, 0.1323, 0.3838], ["Cu", "4a", 0, 0.2457, 0.6018], ["Ga", "4a", 0, 0.4259, 0.2312], ["Se", "4a", 0, 0.0434, 0.6251], ["Se", "4a", 0, 0.2933, 0.0264], ["Se", "4a", 0, 0.3136, 0.3373], ["Se", "4a", 0, 0.3614, 0.6894], ["Se", "4a", 0, 0.4992, 0.903]], "relaxed_in": "r²SCAN+rVV10", "starting_structure": "a calculated one from the Alexandria database"}, "ground_state": {"method": "r²SCAN+rVV10", "program": "our DFT code", "energy_above_hull_meV_per_atom": 43, "magnetic_order": "none"}, "notes_on_the_results": {"notes": ["Charges from +2 to −4 were calculated, in a supercell of 54 atoms whose images lie 10.9 Å apart. There, at one mean-value k-point, away from Γ, VASP relaxed 15 defect structures with PBEsol, and then, with r²SCAN+rVV10, the best at each charge that the defect held. A relaxation stops, often at its first step in the second functional, once it is predicted to gain under 4 meV more in the first or 8 meV in the second, and that gain is counted. One that runs out of steps may have up to 50 meV left. The size correction (after Kumagai and Oba) uses a static permittivity of 16.7 to 18.6 by axis. Of three sites it is on the one that is lowest at a charge of +2, by 0.09 and 0.24 eV in PBEsol. Its other charges were started only there, and on another site its levels may differ. Of the five sites that Se has, only three were calculated.", "VASP then ran DD-RSH-CAM on four of the defect's structures and on the perfect cell, with the atoms held. Those are the states that were stable in r²SCAN or might become so, and the hybrid hasn't tested any other charge. The valence-band top is the perfect cell's highest level, moved by r²SCAN's step from its k-point to the true top, and the gap of 1.6 eV is DD-RSH-CAM's by our DFT code. DD-RSH-CAM's share of exact exchange falls from 100% at short range to 11% at long range, which is the inverse of the crystal's electronic permittivity, and is half way between at 0.4 Å. In our tests DD-RSH-CAM gives Cu₂O its measured gap, but makes those of CuCl, CuBr and CuI 0.5 to 0.8 eV too wide.", "As the Fermi level rises through the gap, the defect's charge goes from +2 to 0. (+2/0) lies 1.10 eV above the valence-band top and 0.50 eV below the conduction-band bottom. It takes more than one electron at once (negative U), and there the charge +1 lies 0.25 eV higher. No negative state was found to be stable in the gap.", "Counting from the valence-band top, the study from r²SCAN+rVV10's energies, in HSE06's gap of 1.4 eV, has (+2/0) at 0.78 eV. That puts (+2/0) 0.62 eV below HSE06's conduction-band bottom.", "At a charge of +2, its nearest Ga (at first 2.38 Å away) moves about 0.3 Å outwards. At a charge of 0, its nearest Ga (at first 2.38 Å away) moves about 0.7 Å inwards.", "Much of the conduction-band bottom lies on La, whose 4f levels r²SCAN+rVV10 misplaces, so the defect's levels are less sure than usual. Not every starting structure settled in the search for a distortion that traps an electron at a charge of +2, so a lower state at a charge of +1 may have been missed."]}, "run_times": {"this_property": ["Our DFT code, r²SCAN DFPT permittivity and Born charges with their ground state (18 atoms, 81 k-points, 192-point k-mesh for the density and further k-points of its own for the field's response): 5.0 min on 16 vCPUs (Intel Xeon).", "Our DFT code, RPA@r²SCAN dielectric matrix at one q-point with its ground state (18 atoms, 3 k-points, 1,827 empty bands, 150 eV screening cutoff): 3.2 min on 16 vCPUs (Intel Xeon).", "Our DFT code, DD-RSH-CAM single point (18 atoms, 60 k-points): 9.3 min on 32 vCPUs (Intel Xeon).", "Our DFT code, r²SCAN single point, 2 runs (18 atoms): 20 s (24 k-points) and 55 s (120 k-points) on 4 vCPUs (AMD EPYC).", "Our DFT code, r²SCAN single point with band energies (18 atoms, 81 k-points, bands at 86 k-points): 35 s on 16 vCPUs (AMD EPYC).", "Our DFT code, r²SCAN single point with band energies, 2 runs (18 atoms, 81 k-points, bands at 4 k-points): 42 to 49 s each on 4 vCPUs (AMD EPYC).", "Our DFT code, HSE06 single point (18 atoms, 60 k-points): 5.3 min on 32 vCPUs (AMD EPYC).", "Our DFT code, r²SCAN DFPT Γ-point phonons, permittivity and Born charges with their ground state (18 atoms, 81 k-points, 192-point k-mesh for the density and further k-points of its own for the field's response): 5.6 min on 16 vCPUs (AMD EPYC).", "pydefect, finite-size charge corrections, 23 runs: 2 to 3 s each on 4 vCPUs, summing to 56 s.", "Its runs, timed or not, include those on the perfect crystal, and the semilocal search for the defect's structures."]}}